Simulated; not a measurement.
{"formula": "RbCuThS3", "space_group": "Cmcm", "property": "phonon spectrum", "method": {"name": "harmonic phonons by finite displacements in r²SCAN+rVV10", "program": "The DFT code for the forces and phonopy 4.13 for the interpolation, with our own scripts for the force constants and sums", "known_error": "In our tests of r²SCAN on insulators without moments, the highest optical frequency at Γ, without any longitudinal shift, was typically 1.3% from the measured one (91 crystals) and the entropy at 298 K 1.2% (62), with nine in ten within about 6 and 4%, but one soft polar mode was 30% too low."}, "notes": ["The force constants are from frozen waves at 6 distinct wavevectors, on a superlattice that is at least 8 Å across.", "The LO–TO splitting is from Born charges and ε∞ found by perturbation theory with r²SCAN.", "On a superlattice under 10 Å across the displacements may be off by 5% or more, since it has few of the long waves on which they rest.", "The sums over the modes are given whether or not the crystal survives to each temperature, and leave out anharmonicity and thermal expansion.", "An instability between the calculated wavevectors could be missed, as could a weak one to a uniform strain.", "The Debye temperature is that of a Debye spectrum with the same mean frequency, and can lie far from the usual one, which rests on the sound waves.", "The dispersion's lines are in the reciprocal axes of the conventional cell, and run from Γ up to the wave that doubles the primitive cell. A point with * is interpolated, which is least sure for the lowest branches, and can make a real mode imaginary. At ζ = 0 the longitudinal modes have their shift for that direction. On a superlattice under 10 Å across, a low mode with * can be off by half or more, as one was in our test of HfVGe. Here the interpolation may well make the lowest modes too soft.", "Wavevectors q are in the reciprocal axes of the conventional cell. After ≡ comes the shortest equivalent one.", "The vibrations are calculated without spin–orbit coupling, which can shift them with such heavy atoms.", "The remaining notes are on the crystal's structure and ground state.", "r²SCAN+rVV10 puts Cu's and Ag's filled d levels too high, so such a compound's gap is typically 0.6 to 1.1 eV too narrow, and can close."], "caution": "Some of these results are doubtful; see the notes after them.", "structure": {"cell": {"a": 4.081, "b": 14.297, "c": 10.563}, "sites": [["Rb", "4c", 0, 0.2583, 0.25], ["Cu", "4c", 0, 0.5341, 0.25], ["Th", "4a", 0, 0, 0], ["S", "4c", 0, 0.9412, 0.25], ["S", "8f", 0, 0.3769, 0.5669]], "relaxed_in": "r²SCAN+rVV10", "starting_structure": "a calculated one from the Alexandria database"}, "values": {"has_imaginary_modes": false, "highest_frequency_cm-1": 347, "optical_frequencies_at_gamma_cm-1": [46, 58, 64, 65, 68, 72, 76, 79, 79, 90, 97, 100, 113, 114, 125, 180, 181, 209, 209, 217, 222, 230, 231, 233, 236, 249, 254, 260, 269, 274, 286, 291, 347], "frequencies_at_zone_boundary_cm-1": {"q = (1, 0, 0) ≡ (0, 1, 0)": [16, 31, 34, 46, 56, 58, 69, 69, 74, 75, 75, 80, 84, 96, 101, 111, 114, 133, 179, 180, 209, 210, 218, 222, 229, 230, 231, 236, 251, 252, 267, 269, 289, 293, 293, 346], "q = (0, 0, 1/2)": [24, 24, 36, 36, 59, 59, 73, 73, 79, 79, 82, 82, 88, 88, 98, 98, 127, 127, 180, 180, 213, 213, 219, 219, 233, 233, 239, 239, 251, 251, 265, 265, 282, 282, 345, 345], "q = (1, 0, 1/2) ≡ (0, 1, 1/2)": [32, 32, 47, 47, 61, 61, 69, 69, 75, 75, 78, 78, 88, 88, 96, 96, 128, 128, 180, 180, 213, 213, 218, 218, 233, 233, 234, 234, 251, 251, 268, 268, 285, 285, 335, 335], "q = (1/2, 1/2, 0)": [54, 55, 55, 58, 73, 79, 80, 83, 88, 88, 89, 91, 96, 102, 108, 123, 128, 130, 199, 206, 211, 215, 220, 220, 227, 242, 243, 245, 260, 262, 263, 267, 267, 283, 297, 343], "q = (1/2, 1/2, 1/2)": [54, 54, 60, 60, 79, 79, 82, 82, 88, 88, 90, 90, 104, 104, 108, 108, 129, 129, 206, 206, 207, 207, 221, 221, 235, 235, 243, 243, 262, 262, 267, 267, 268, 268, 327, 327]}, "dispersion_cm-1": {"(ζ, 0, 0)": {"ζ = 0": [0, 0, 0, 46, 58, 64, 65, 68, 72, 75, 79, 80, 90, 97, 100, 113, 114, 125, 180, 197, 209, 209, 222, 230, 231, 233, 236, 249, 254, 260, 269, 274, 286, 291, 294, 347], "ζ = 1/2*": [54, 55, 55, 58, 73, 79, 81, 83, 86, 87, 91, 92, 94, 102, 108, 125, 128, 128, 199, 206, 211, 215, 220, 220, 227, 241, 243, 245, 260, 261, 263, 267, 267, 283, 297, 343], "ζ = 1": [16, 31, 34, 46, 56, 58, 69, 69, 74, 75, 75, 80, 84, 96, 101, 111, 114, 133, 179, 180, 209, 210, 218, 222, 229, 230, 231, 236, 251, 252, 267, 269, 289, 293, 293, 346]}, "(0, ζ, 0)": {"ζ = 0": [0, 0, 0, 46, 58, 64, 65, 68, 72, 75, 79, 79, 90, 97, 113, 113, 114, 125, 180, 181, 209, 209, 217, 222, 230, 231, 236, 237, 249, 254, 260, 274, 286, 291, 297, 347], "ζ = 1/2*": [13, 23, 30, 38, 58, 58, 66, 69, 72, 77, 80, 80, 85, 96, 108, 112, 114, 129, 179, 181, 209, 209, 218, 222, 230, 231, 233, 236, 250, 253, 262, 273, 287, 292, 295, 347], "ζ = 1": [16, 31, 34, 46, 56, 58, 69, 69, 74, 75, 75, 80, 84, 96, 101, 111, 114, 133, 179, 180, 209, 210, 218, 222, 229, 230, 231, 236, 251, 252, 267, 269, 289, 293, 293, 346]}, "(0, 0, ζ)": {"ζ = 0": [0, 0, 0, 46, 58, 64, 65, 68, 74, 75, 79, 79, 90, 97, 100, 113, 125, 127, 180, 181, 209, 209, 217, 230, 231, 233, 236, 242, 249, 254, 263, 269, 274, 286, 342, 347], "ζ = 1/4*": [11, 19, 34, 42, 50, 63, 69, 70, 75, 79, 79, 80, 89, 98, 100, 105, 126, 127, 180, 181, 210, 212, 216, 226, 231, 235, 236, 241, 250, 253, 263, 267, 277, 285, 343, 347], "ζ = 1/2": [24, 24, 36, 36, 59, 59, 73, 73, 79, 79, 82, 82, 88, 88, 98, 98, 127, 127, 180, 180, 213, 213, 219, 219, 233, 233, 239, 239, 251, 251, 265, 265, 282, 282, 345, 345]}}, "density_of_states": {"bin_width_cm-1": 20, "percent_of_modes": [0, 2, 9, 12, 16, 7, 4, 0, 0, 3, 9, 11, 8, 11, 3, 1, 2, 2]}, "mean_frequency_cm-1": 165, "mean_frequency_by_element_cm-1": {"Rb": 76, "Cu": 114, "Th": 104, "S": 232}, "debye_temperature_of_the_mean_frequency_K": 316, "widest_gap_cm-1": 46, "branch_groups": [{"branches": 18, "range_cm-1": [0, 133], "kinetic_energy_percent": {"Rb": 33, "Th": 29, "Cu": 28, "S": 10}}, {"branches": 18, "range_cm-1": [179, 347], "kinetic_energy_percent": {"S": 90}}], "zero_point_energy_meV_per_atom": 30.7, "vibrational_free_energy_meV_per_atom": {"50 K": 30, "100 K": 25, "200 K": 3, "298 K": -29, "600 K": -170, "1000 K": -417}, "vibrational_entropy_J_per_K_mol_atoms": {"50 K": 5.2, "100 K": 13.6, "200 K": 26.9, "298 K": 35.9, "600 K": 52.7, "1000 K": 65.3}, "isochoric_heat_capacity_J_per_K_mol_atoms": {"50 K": 8.6, "100 K": 15.9, "200 K": 21.7, "298 K": 23.4, "600 K": 24.5, "1000 K": 24.8}, "isochoric_specific_heat_at_298_K_J_per_g_K": 0.294, "mean_on_site_force_constant_N_per_m": {"Rb": 32, "Cu": 61, "Th": 204, "S": 109}, "rms_displacement_along_one_axis_at_298_K_Å": null, "rms_displacement_along_one_axis_at_0_K_Å": null, "rms_displacement_by_axis_at_298_K_Å": null}, "ground_state": {"method": "r²SCAN+rVV10", "program": "dft", "energy_above_hull_meV_per_atom": 0, "magnetic_order": "none"}, "notes_on_the_results": {"notes": ["The optical frequencies at Γ are without the shift of the longitudinal modes, which takes none above the highest.", "The zone's boundary is listed only where a wave doubles the cell. The softest mode there has 45% of its kinetic energy on Th, 26% on Rb, 19% on S and 10% on Cu, and moves the atoms mostly along c. Rb moves furthest.", "Every element moves unusually far, at least in one direction, so the interpolation may have made a sound branch too soft. So the displacements are unsettled and may be far off, and the sums at 50 to 200 K are less sure than the rest."]}, "run_times": {"this_property": ["r²SCAN+rVV10 single point (12 atoms, 96 k-points): 13 s on 4 vCPUs (AMD EPYC).", "r²SCAN+rVV10 single point, 54 runs: from 8 s (12 atoms, 96 k-points) to 38 s (24 atoms, 48 k-points) on 16 vCPUs, summing to 19 min.", "r²SCAN DFPT permittivity and Born charges with their ground state (12 atoms, 81 k-points, further k-points of its own for the field's response): 29 s on 16 vCPUs (Intel Xeon).", "phonopy, phonon spectrum and thermal properties from given force constants (12 atoms): 5 s on 4 vCPUs (Intel Xeon).", "phonopy, phonon density of states from given force constants (12 atoms): 2 s on 4 vCPUs (Intel Xeon).", "phonopy, phonon dispersion from given force constants (12 atoms): 1 s on 4 vCPUs (Intel Xeon).", "Together these used 5.3 vCPU-hours."]}}